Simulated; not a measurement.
{"formula": "CrAg7", "space_group": "Fm-3m", "property": "relaxed structure and formation energy", "method": {"name": "r²SCAN", "program": "dft", "known_error": "On magnetic metals in our tests, it missed measured formation enthalpies by 0.08 eV per atom and volumes by 2% on average. Its competing phases and elements may have used any of our builds. Put on one zero, their energies agreed within 0.13 meV per atom in nine of ten, but about one magnetic run in fifty ended in another state."}, "notes": ["A learned potential took the relaxation's first steps, and DFT finished it. No distortion of lower symmetry was looked for, except any that an order of spins or orbitals brings, so the crystal may be unstable against one.", "The hull is built from a list of measured and predicted phases of these elements, in the same method. Most of those were relaxed by a learned potential and then loosely by DFT, which in a few left the potential's cell as it was.", "In our tests the cohesive energies of 22 transition metals missed by 0.4 eV per atom on average, and a compound carries its elements' errors in proportion.", "The states at the Fermi level are averaged over about 0.1 eV.", "A label such as Ag1 counts that element's sites, in the structure's order.", "The formation energy is relative to antiferromagnetic bcc Cr and fcc Ag.", "Our list of phases has no other structure of this formula, so none was compared.", "r²SCAN puts the magnetic metals Cr, Fe and Co too low in energy beside many of their compounds, so one that has been made can seem unstable, most of all where that element is among its competing phases. In our tests, the formation energies of CoSb, Co₂P, Zr₂Co, HfCo₂, FeGe, FeSi and Cr₃Si lay about 0.1 to 0.2 eV per atom above measured ones, but those of Pt's alloys with Cr or Fe (CrPt₃, FePt, FePt₃ and Fe₃Pt) lay about as far below.", "r²SCAN can give a metal moments that are too large, or that the real one lacks, and can choose the wrong order."], "values": {"formation_energy_eV_per_atom": 0.085, "energy_above_hull_meV_per_atom": 85, "cohesive_energy_eV_per_atom": 2.86, "band_gap_eV": 0.0, "states_at_fermi_level_per_eV_per_atom": 0.26, "unenhanced_sommerfeld_coefficient_mJ_per_K2_per_mol_of_atoms": 0.62, "density_g_per_cm3": 9.73, "volume_Å3_per_atom": 17.22, "magnetic_order": "ferromagnetic", "kind_of_order_is_decided_in_this_method": true, "net_moment_μB_per_formula_unit": 4.58, "dimensions_of_bonding": 3, "is_polar": false, "nearest_neighbours_Å": {"Ag–Ag": 2.9, "Cr–Ag": 2.9}, "neighbours": {"Cr": "12 Ag at 2.90 Å [cuboctahedron]", "Ag1": "12 Ag at 2.90 Å [cuboctahedron]", "Ag2": "2 Cr at 2.90 Å and 10 Ag at 2.90 Å [cuboctahedron]"}, "lowest_mixture_of_other_formulas": [{"formula": "Ag", "share_of_atoms": 0.875}, {"formula": "Cr", "share_of_atoms": 0.125}], "energy_above_that_mixture_meV_per_atom": 85}, "structure": {"cell": {"a": 8.198}, "sites": [["Cr", "4a", 0, 0, 0], ["Ag", "4b", 0.5, 0.5, 0.5], ["Ag", "24d", 0, 0.25, 0.25]], "relaxed_in": "r²SCAN", "before_relaxation": {"source": "a calculated one from the Alexandria database", "space_group": "Fm-3m", "cell": {"a": 8.275}, "sites": [["Cr", "4a", 0, 0, 0], ["Ag", "4b", 0.5, 0.5, 0.5], ["Ag", "24d", 0, 0.25, 0.25]]}}, "notes_on_the_results": {"notes": ["Its electrons could fill whole bands, but these overlap the next by at least 1.37 eV."]}, "run_times": {"relaxation_and_ground_state": ["The learned potential PET-OMat, first guess at the structure, which DFT may not use (8 atoms): 7 s on 4 vCPUs (Intel Xeon).", "r²SCAN single point, 5 runs (8 atoms, spin-polarised): from 7 s (4×4×4 k-mesh) to 15 s (8×8×8 k-mesh, light settings) on 4 vCPUs (Intel Xeon), summing to 56 s.", "r²SCAN single point, 4 runs (spin-polarised): from 9 s (16 atoms, 256 k-points, light settings) to 48 s (32 atoms, 128 k-points, light settings) on 16 vCPUs (Intel Xeon), summing to 86 s.", "r²SCAN relaxation, 3 runs (spin-polarised): from 6 s (8 atoms, 7×7×7 k-mesh, 5 steps) to 34 s (16 atoms, 392 k-points, 4 steps) on 16 vCPUs (Intel Xeon), summing to 59 s.", "r²SCAN relaxation, 2 runs (16 atoms, spin-polarised, 4 steps): 4.9 min (196 k-points) and 11 min (392 k-points) on 16 vCPUs (Intel Xeon).", "r²SCAN single point, 2 runs (16 atoms, 392 k-points, spin-polarised): 2.6 to 3.0 min each on 16 vCPUs (Intel Xeon).", "r²SCAN single point with band energies (8 atoms, 9×9×9 k-mesh, bands at 72 k-points, spin-polarised): 8 s on 16 vCPUs (Intel Xeon).", "Together these used 6.4 vCPU-hours."]}}